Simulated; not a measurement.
{"material": "amorphous Mg₀.₈Hf₀.₂O₀.₈₇N₀.₂₂ on Ge", "family": "amorphous insulators on silicon, germanium and other cubic channels", "design": {"channel": "Ge", "host": "Mg", "guest": "Hf", "share": 0.2, "nitrogen": 0.2}, "what": "one cell of amorphous Mg₀.₈Hf₀.₂O₀.₈₇N₀.₂₂", "formula": "Hf12Mg48N14O51", "method": "Quenched from the melt with the learned potential PET-MAD, which also gave the vibrations, and relaxed with its cell in r²SCAN (our DFT code). The gap with vibrations is from one snapshot, so its difference from the gap at rest is noisy. A gap is at Γ. It passes over one filled level for every 20 anions, and up to as many empty ones that are spread over fewer than ten atoms. The optical permittivity is from r²SCAN in VASP.", "check_against_measurements": {"summary": "This method failed its check, against internal photoemission from one group on 12 channels and photoemission from seven groups on silicon. Between channels, a change in the insulator's conduction edge over the channel's valence edge was 0.68 eV off (root mean square), where 0.5 was allowed and predicting no change gives 0.70. A change of insulator was 0.69 eV off for electrons, against 0.64, and 0.87 for holes, against 0.92. Without silica, both were about twice as far off as predicting no change. Against internal photoemission, the conduction edges of insulators other than silica lay 0.5 eV too low on silicon, on average, and 0.5 eV too high on germanium. Barriers for holes were 0.7 eV too high on average, and Al₂O₃'s and HfO₂'s on silicon 0.9 to 2.3 eV too high. Nine of the alloy channels weren't compared, SiGe among them. The channel's gap, which the barrier for electrons subtracts, is unchecked, as are the density, the permittivity and the bonds.", "properties": {}}, "caveats": ["By our own rule, a cell is partly crystallised if its cations' strongest Bragg peak is over half a perfect crystal's. Glassy ones have 0.15 to 0.4 of it, and some lie between.", "The hybrid's gaps of these glasses can miss those of real films by about 2 eV either way. Silica's is 9.9 eV against a measured 8.9 (Afanas'ev and Stesmans, 2000)."], "quench_ps": 14.4, "partly_crystallised": false, "density_g_cm3": 4.655, "optical_permittivity_zz": 3.587, "gap_ev": {"r2scan": 2.853, "hse06": 3.604, "dielectric_dependent_pbe0": 4.558, "dielectric_dependent_pbe0_with_vibrations": 4.174}, "cations": {"Hf": {"anions_around": 5.75, "median_bond_angstrom": 2.124}, "Mg": {"anions_around": 4.333, "median_bond_angstrom": 2.023}}, "largest_force_left_ev_angstrom": 0.072, "structure_from_learned_potential": {"lattice_angstrom": [[11.573, 0.0, 0.0], [0.0, 11.573, 0.0], [0.0, 0.0, 11.573]], "sites_fractional": [["O", 0.6976, 0.1467, 0.9233], ["Mg", 0.0362, 0.0171, 0.7919], ["O", 0.3, 0.8216, 0.8452], ["N", 0.3915, 0.4665, 0.1297], ["Hf", 0.6134, 0.4646, 0.5066], ["O", 0.3, 0.5737, 0.915], ["Mg", 0.1789, 0.9344, 0.3603], ["O", 0.9636, 0.2138, 0.0297], ["Hf", 0.3543, 0.2925, 0.0956], ["O", 0.2962, 0.4591, 0.3925], ["O", 0.4775, 0.2527, 0.9827], ["O", 0.6782, 0.613, 0.1714], ["Mg", 0.337, 0.652, 0.7765], ["N", 0.8166, 0.6995, 0.4125], ["Mg", 0.9407, 0.5656, 0.4936], ["O", 0.9034, 0.9316, 0.9266], ["Mg", 0.8908, 0.8348, 0.3232], ["Hf", 0.9807, 0.6312, 0.0424], ["Hf", 0.8239, 0.8545, 0.0633], ["Hf", 0.024, 0.4077, 0.2261], ["Mg", 0.5942, 0.0243, 0.9846], ["Mg", 0.9856, 0.229, 0.6688], ["Mg", 0.1615, 0.3743, 0.4565], ["Mg", 0.4236, 0.3498, 0.3833], ["Mg", 0.4526, 0.3288, 0.6546], ["Mg", 0.7463, 0.5272, 0.041], ["Mg", 0.4141, 0.0622, 0.2119], ["O", 0.1811, 0.7852, 0.2813], ["Hf", 0.2532, 0.1126, 0.5755], ["O", 0.0576, 0.3357, 0.7729], ["O", 0.9301, 0.9572, 0.459], ["Mg", 0.9509, 0.1147, 0.1849], ["O", 0.9165, 0.2654, 0.2612], ["N", 0.2293, 0.9412, 0.5316], ["Mg", 0.5621, 0.8265, 0.1253], ["O", 0.2874, 0.8693, 0.0886], ["Mg", 0.4502, 0.1722, 0.8318], ["Mg", 0.2562, 0.4806, 0.2354], ["O", 0.0408, 0.4845, 0.3786], ["O", 0.7879, 0.446, 0.4387], ["Mg", 0.3041, 0.7321, 0.9917], ["O", 0.8222, 0.0279, 0.1253], ["Mg", 0.8731, 0.8104, 0.8083], ["Mg", 0.0267, 0.1076, 0.4306], ["N", 0.4545, 0.5073, 0.6276], ["O", 0.1231, 0.56, 0.1643], ["O", 0.9169, 0.2024, 0.5185], ["O", 0.4918, 0.7389, 0.2742], ["O", 0.1154, 0.1229, 0.681], ["O", 0.4382, 0.2352, 0.2517], ["N", 0.6855, 0.0793, 0.6133], ["Mg", 0.6545, 0.9111, 0.605], ["Mg", 0.1207, 0.8305, 0.126], ["O", 0.1564, 0.0727, 0.9067], ["Mg", 0.687, 0.0197, 0.247], ["N", 0.1749, 0.3264, 0.181], ["O", 0.6025, 0.663, 0.4975], ["Mg", 0.4457, 0.5369, 0.9795], ["N", 0.9526, 0.7715, 0.1613], ["Mg", 0.715, 0.1672, 0.7538], ["N", 0.896, 0.4822, 0.1297], ["Mg", 0.82, 0.2799, 0.4058], ["Mg", 0.9463, 0.8222, 0.565], ["Mg", 0.6021, 0.2981, 0.2519], ["O", 0.351, 0.9537, 0.3236], ["Mg", 0.3395, 0.8115, 0.2367], ["Mg", 0.8132, 0.5261, 0.7969], ["N", 0.8346, 0.6749, 0.9391], ["Hf", 0.6469, 0.7754, 0.3682], ["O", 0.1809, 0.6612, 0.7124], ["O", 0.4758, 0.6957, 0.0466], ["O", 0.7255, 0.8496, 0.2246], ["O", 0.4532, 0.0141, 0.8879], ["N", 0.6077, 0.5064, 0.9244], ["O", 0.8085, 0.3804, 0.8993], ["O", 0.2354, 0.3083, 0.9549], ["Mg", 0.5648, 0.5295, 0.7581], ["O", 0.0797, 0.0498, 0.2714], ["Mg", 0.8367, 0.3092, 0.1104], ["Mg", 0.1925, 0.2247, 0.8055], ["Mg", 0.2949, 0.9843, 0.9633], ["Mg", 0.1973, 0.4741, 0.9997], ["O", 0.0215, 0.8567, 0.7243], ["N", 0.1847, 0.2014, 0.4434], ["O", 0.5506, 0.9993, 0.1458], ["Hf", 0.6342, 0.3284, 0.9356], ["Mg", 0.0794, 0.6609, 0.3192], ["O", 0.0502, 0.5076, 0.9177], ["Hf", 0.401, 0.9036, 0.4906], ["O", 0.3438, 0.7237, 0.5239], ["N", 0.547, 0.2996, 0.5081], ["Hf", 0.5874, 0.1259, 0.4834], ["O", 0.9378, 0.5545, 0.6713], ["O", 0.6769, 0.338, 0.1082], ["O", 0.8892, 0.1202, 0.7616], ["Hf", 0.0893, 0.5108, 0.7323], ["Mg", 0.7815, 0.5539, 0.2979], ["O", 0.4242, 0.0765, 0.5283], ["Mg", 0.3122, 0.5477, 0.5346], ["O", 0.69, 0.1723, 0.3368], ["N", 0.564, 0.4627, 0.3335], ["Mg", 0.9727, 0.3517, 0.9174], ["O", 0.7895, 0.8158, 0.6576], ["Mg", 0.2021, 0.1763, 0.2722], ["Mg", 0.8506, 0.0577, 0.5811], ["Mg", 0.75, 0.6705, 0.5818], ["Mg", 0.137, 0.7835, 0.8235], ["Mg", 0.1849, 0.7706, 0.5726], ["Mg", 0.4884, 0.6923, 0.6109], ["O", 0.2838, 0.1228, 0.1182], ["Mg", 0.1413, 0.1849, 0.0337], ["O", 0.5758, 0.2808, 0.7725], ["O", 0.336, 0.2152, 0.7128], ["Mg", 0.4517, 0.8704, 0.797], ["Hf", 0.5172, 0.5733, 0.2107], ["O", 0.1767, 0.4559, 0.599], ["O", 0.4965, 0.8663, 0.6372], ["O", 0.7038, 0.5314, 0.6656], ["Mg", 0.6161, 0.6981, 0.9265], ["O", 0.0515, 0.7089, 0.486], ["N", 0.5988, 0.9306, 0.4264], ["O", 0.1156, 0.734, 0.9831], ["O", 0.5069, 0.6958, 0.7888], ["O", 0.658, 0.8563, 0.9846], ["Mg", 0.8579, 0.0952, 0.9435]]}, "structure_after_r2scan": {"lattice_angstrom": [[11.899, -0.084, -0.148], [-0.084, 11.264, 0.03], [-0.148, 0.03, 11.502]], "sites_fractional": [["O", 0.6961, 0.148, 0.9201], ["Mg", 0.0286, 0.029, 0.7985], ["O", 0.2935, 0.834, 0.8452], ["N", 0.3766, 0.4762, 0.1124], ["Hf", 0.6135, 0.4636, 0.4963], ["O", 0.2809, 0.576, 0.8929], ["Mg", 0.1922, 0.9343, 0.3599], ["O", 0.9642, 0.2135, 0.0285], ["Hf", 0.3567, 0.2933, 0.0907], ["O", 0.2937, 0.4557, 0.3924], ["O", 0.48, 0.2528, 0.9851], ["O", 0.6822, 0.619, 0.159], ["Mg", 0.3162, 0.677, 0.7589], ["N", 0.8071, 0.6912, 0.4129], ["Mg", 0.9352, 0.5654, 0.4901], ["O", 0.9002, 0.9346, 0.9338], ["Mg", 0.8884, 0.8293, 0.3317], ["Hf", 0.9865, 0.6328, 0.0461], ["Hf", 0.8226, 0.8497, 0.067], ["Hf", 0.0268, 0.4054, 0.2288], ["Mg", 0.5941, 0.0257, 0.9834], ["Mg", 0.9903, 0.2338, 0.667], ["Mg", 0.1626, 0.3761, 0.4647], ["Mg", 0.4224, 0.3542, 0.3754], ["Mg", 0.4597, 0.3109, 0.6372], ["Mg", 0.7569, 0.5343, 0.0321], ["Mg", 0.4163, 0.0594, 0.2109], ["O", 0.1924, 0.7788, 0.287], ["Hf", 0.2516, 0.1091, 0.5772], ["O", 0.0619, 0.3349, 0.7784], ["O", 0.9246, 0.9597, 0.4603], ["Mg", 0.957, 0.1067, 0.1788], ["O", 0.9243, 0.2552, 0.2633], ["N", 0.2356, 0.9342, 0.5325], ["Mg", 0.5626, 0.8288, 0.1225], ["O", 0.2884, 0.8707, 0.0924], ["Mg", 0.4502, 0.1774, 0.8327], ["Mg", 0.2563, 0.4857, 0.2329], ["O", 0.0404, 0.4794, 0.3854], ["O", 0.781, 0.437, 0.4266], ["Mg", 0.2934, 0.734, 0.9892], ["O", 0.8196, 0.0325, 0.122], ["Mg", 0.8713, 0.8149, 0.8127], ["Mg", 0.0262, 0.1055, 0.4269], ["N", 0.4733, 0.49, 0.615], ["O", 0.119, 0.564, 0.1703], ["O", 0.9236, 0.2042, 0.5174], ["O", 0.4963, 0.7322, 0.2636], ["O", 0.1155, 0.1225, 0.6776], ["O", 0.4398, 0.2375, 0.2475], ["N", 0.6894, 0.0831, 0.6139], ["Mg", 0.6554, 0.9073, 0.6111], ["Mg", 0.1238, 0.8404, 0.1334], ["O", 0.1542, 0.0718, 0.9085], ["Mg", 0.6929, 0.0251, 0.2372], ["N", 0.172, 0.3264, 0.1729], ["O", 0.5998, 0.6676, 0.5048], ["Mg", 0.4321, 0.5483, 0.9483], ["N", 0.9553, 0.7746, 0.1687], ["Mg", 0.7173, 0.1815, 0.7525], ["N", 0.8963, 0.4837, 0.138], ["Mg", 0.8254, 0.273, 0.401], ["Mg", 0.947, 0.8267, 0.5728], ["Mg", 0.6036, 0.2978, 0.2665], ["O", 0.3599, 0.9496, 0.3294], ["Mg", 0.345, 0.8058, 0.2374], ["Mg", 0.8248, 0.5327, 0.7952], ["N", 0.8414, 0.6765, 0.9399], ["Hf", 0.6424, 0.7691, 0.3665], ["O", 0.1562, 0.6803, 0.7134], ["O", 0.4683, 0.7018, 0.0383], ["O", 0.7269, 0.8522, 0.2287], ["O", 0.4519, 0.0174, 0.8926], ["N", 0.6, 0.5054, 0.9375], ["O", 0.8047, 0.3873, 0.9061], ["O", 0.2446, 0.3055, 0.9483], ["Mg", 0.5757, 0.4876, 0.7573], ["O", 0.0858, 0.0402, 0.2651], ["Mg", 0.8388, 0.3072, 0.1152], ["Mg", 0.1961, 0.2254, 0.8022], ["Mg", 0.2945, 0.9897, 0.9662], ["Mg", 0.1995, 0.4694, 0.9975], ["O", 0.0091, 0.8707, 0.7306], ["N", 0.185, 0.1977, 0.4416], ["O", 0.5518, 0.0028, 0.1451], ["Hf", 0.6334, 0.3261, 0.9506], ["Mg", 0.0767, 0.6644, 0.3157], ["O", 0.0479, 0.5065, 0.9232], ["Hf", 0.4073, 0.9032, 0.5028], ["O", 0.3404, 0.7094, 0.566], ["N", 0.5479, 0.2933, 0.4883], ["Hf", 0.5908, 0.1165, 0.4797], ["O", 0.9443, 0.5466, 0.6699], ["O", 0.6808, 0.3263, 0.1208], ["O", 0.8891, 0.1339, 0.7654], ["Hf", 0.0944, 0.5158, 0.7391], ["Mg", 0.784, 0.5524, 0.2864], ["O", 0.4267, 0.0758, 0.5387], ["Mg", 0.3258, 0.5343, 0.5399], ["O", 0.6949, 0.1658, 0.3398], ["N", 0.5552, 0.4738, 0.3241], ["Mg", 0.9659, 0.3486, 0.913], ["O", 0.7898, 0.8151, 0.6597], ["Mg", 0.2032, 0.1757, 0.2685], ["Mg", 0.8506, 0.0611, 0.5819], ["Mg", 0.7496, 0.6688, 0.5809], ["Mg", 0.1297, 0.8036, 0.8264], ["Mg", 0.1805, 0.7636, 0.5633], ["Mg", 0.4959, 0.6786, 0.6274], ["O", 0.2853, 0.1212, 0.117], ["Mg", 0.1419, 0.1904, 0.0327], ["O", 0.5758, 0.2928, 0.7728], ["O", 0.3375, 0.2138, 0.7114], ["Mg", 0.4485, 0.8701, 0.8059], ["Hf", 0.5215, 0.5699, 0.1814], ["O", 0.1883, 0.4601, 0.611], ["O", 0.5034, 0.8628, 0.6499], ["O", 0.7091, 0.5282, 0.6699], ["Mg", 0.6059, 0.695, 0.9255], ["O", 0.0403, 0.7174, 0.4775], ["N", 0.5898, 0.9234, 0.4325], ["O", 0.1145, 0.7433, 0.9864], ["O", 0.4866, 0.6845, 0.8], ["O", 0.6577, 0.8546, 0.9834], ["Mg", 0.8517, 0.0972, 0.946]]}, "run_times": ["r²SCAN and HSE06 on the channel's crystal in our DFT code (8 atoms): 44 s on 16 vCPUs (Intel Xeon).", "melt, quench and vibrations of the glass with PET-MAD, 6 runs (125 atoms): 2,542 to 2,784 s each on 4 vCPUs (AMD EPYC).", "r²SCAN relaxation of the glass in our DFT code, 6 runs (125 atoms): 129 to 485 s each on 16 vCPUs (AMD EPYC).", "levels of the glass in our DFT code, once with HSE06 and twice with dielectric-dependent PBE0, 6 runs (125 atoms): 447 to 777 s each on 16 vCPUs (AMD EPYC, Intel Xeon).", "melt and quench of the insulator on the channel with PET-MAD, 10 runs (259 atoms): 1,091 to 1,619 s each on 16 vCPUs (AMD EPYC).", "r²SCAN relaxation of the stack in our DFT code, 10 runs (259 atoms): 233 to 690 s each on 16 vCPUs (AMD EPYC, Intel Xeon)."]}